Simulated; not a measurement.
{"formula": "LaCoF5", "space_group": "C2/c", "property": "electronic permittivity and Born charges", "method": {"name": "HSE06 perturbation theory, with the ions held, on the structure from r²SCAN+U (U = 2.3 eV on Co), in its magnetic order", "program": "dft", "known_error": "In our tests of HSE06 on 15 magnetic insulators, beside four in which it gave no value or didn't finish, the electronic permittivity was typically 6% from the measured one, and no crystal's mean error was much over 10%, except in two compounds of Eu, whose values were 20 and 51% too high."}, "notes": ["The indices and the reflectance, at normal incidence, hold well below the gap and above the vibrations, and the polarisability is by Clausius and Mossotti's relation. A single permittivity is a mean over directions, and the single index and the reflectance follow from the mean electronic permittivity. The principal indices are listed lowest first, and the birefringence is their spread.", "Tensors have x along a and y in the plane of a and b, and a Born tensor is that of the atom at its site's listed position, with a row for each direction of the field. An element's sites are numbered in the structure's order.", "The structure's stability wasn't tested in HSE06.", "The remaining notes are on the crystal's structure and ground state.", "In our tests on five chlorides and bromides, the gap in r²SCAN with a U was up to 1.5 eV too narrow. We have tested no fluoride, whose gap may be several eV too narrow.", "r²SCAN+U can choose the wrong magnetic order, or give one to a crystal that really has none."], "values": {"electronic_permittivity": 2.19, "refractive_index": 1.48, "principal_refractive_indices": [1.468, 1.476, 1.493], "birefringence": 0.024, "reflectance_below_the_gap": 0.037, "electronic_polarisability_Å3_per_formula_unit": 7.77, "electronic_permittivity_tensor": [[2.22, 0, 0.02], [0, 2.16, 0], [0.02, 0, 2.19]], "born_charges_e": [{"site": "La", "mean": 3.85, "tensor": [[4.01, 0, 0.03], [0, 3.6, 0], [0.05, 0, 3.94]]}, {"site": "Co", "mean": 2.31, "tensor": [[2.42, -0.16, 0.16], [-0.18, 2.32, 0.22], [0.15, 0.14, 2.18]]}, {"site": "F1", "mean": -1.19, "tensor": [[-0.79, 0, 0.34], [0, -1.41, 0], [0.34, 0, -1.37]]}, {"site": "F2", "mean": -1.25, "tensor": [[-0.79, -0.11, 0.37], [-0.08, -1.57, 0.19], [0.37, 0.21, -1.4]]}, {"site": "F3", "mean": -1.23, "tensor": [[-2.03, -0.15, -0.64], [-0.13, -0.68, -0.04], [-0.63, -0.06, -0.97]]}]}, "structure": {"cell": {"a": 9.355, "b": 6.788, "c": 7.965, "beta": 114.84}, "sites": [["La", "4e", 0, 0.444, 0.25], ["Co", "4a", 0, 0, 0], ["F", "4e", 0, 0.0894, 0.25], ["F", "8f", 0.01, 0.3043, 0.9695], ["F", "8f", 0.2322, 0.0222, 0.6201]], "relaxed_in": "r²SCAN+U (U = 2.3 eV on Co)", "starting_structure": "a calculated one from the Alexandria database"}, "ground_state": {"method": "r²SCAN+U", "program": "dft", "energy_above_hull_meV_per_atom": 106, "magnetic_order": "antiferromagnetic"}, "run_times": {"this_property": ["HSE06 single point (14 atoms, 15 k-points, spin-polarised): 3.7 min on 16 vCPUs (Intel Xeon).", "HSE06 DFPT permittivity and Born charges with their ground state (14 atoms, 15 k-points, further k-points of its own for the field's response, spin-polarised): 6.1 min on 16 vCPUs (Intel Xeon).", "Together these used 2.6 vCPU-hours."]}}